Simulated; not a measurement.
{"material": "Hf0.5Zr0.5O2 with Ge on 6.25% of the cation sites and Ti on 6.25% of the cation sites, stress-free", "series": ["Hf0.5Zr0.5O2 with 2 Ge on cation sites and 2 X on cation sites, in a cell of 32 formula units, stress-free: the element X changes", "Hf0.5Zr0.5O2 with n Ge on cation sites and n Ti on cation sites, in a cell of 32 formula units, stress-free: the number n changes", "Fluorite oxides with 2 Ge on cation sites and 2 Ti on cation sites, in a cell of 32 formula units, stress-free: the host changes"], "method": "Plane-wave PAW DFT in our DFT code, with static nuclei, in a neutral periodic cell of 32 formula units, Hf14Zr14Ge2Ti2O64. Structures were searched with the learned potential PET-MAD, which also proposed the steps, and relaxed on r²SCAN+rVV10's forces at the k-point (¼, ¼, ¼). Values in r²SCAN, PBEsol and LDA are each relaxed again in that functional, on its own lattice, and HSE06's are single points on the r²SCAN+rVV10 structures. Energies, gaps and charges are taken on four k-points that include Γ, after a search for lower electronic states, which also tries spin in the main method, and in the others if the gap is narrow. A gap is between the last filled and the first empty level there, a defect's included. The smooth cutoff is centred at 570 eV, or 510 eV in HSE06. The cell's edges are free and its angles held, but for the monoclinic phase's own. The polar phase's long axis is a, its polar and spacer layers alternate along b, and its polar axis is c. Space groups are those of the pure oxides. Each phase was tested for a plateau by relaxing its atoms further, towards 0.001 eV/Å, and then its cell if they moved, and any fall of over 0.5 meV per formula unit was kept. The cations are in one fixed quasi-random arrangement. Coordinations are Hoppe's effective ones, with their weighted bond lengths. The search for the tetragonal phase leans against forms in which Hf and Zr lose their eighth bond, and of two searches for a sevenfold phase, one that keeps it whole is preferred to one that half collapses. Two cells' levels are lined up by the mean electrostatic potential at their O atoms. There is no vibrational, surface or interface energy.", "known_errors": ["The checks against measurements give mean differences, for r²SCAN+rVV10 unless another method is named. Our marks were set beforehand. A value's is in brackets, and changes between compositions or stresses have to be within 50% of their size, with 80% going the right way.", "The polar phase's lattice constants, against measured ones of HfO2 with Ce, Y or Zr and of ZrO2: 0.6% off on 16 values (mark 1%). This met our marks.", "The HSE06 gap, against a film of Hf0.5Zr0.5O2: 6% too high on 1 value (mark 10%). This met our marks.", "The tetragonal phase's energy over the monoclinic's at 0 K, against the heats of that change in hot HfO2 and ZrO2: 28% too high on 2 values (mark 30%); the change is 98% off. This missed our marks.", "Whether the dopants with which one lab found a high remanent polarisation (Y, La, Sr, Ba, Nd, Sm and Er) favour polar over monoclinic HfO2, at 6.25%, more than those with a low one (Al, Ga, In, Mg, Co and Ni): 42 of 42 pairs go the right way. This met our marks. The order within either group wasn't tested.", "Which way HfO2's phases move with more Y, Sr, Ba, Mg or Ce, against experiment: 5 of 6 go the right way. This met our marks. The wrong one is Mg's.", "Other dopants weren't checked, nor the effects of vacancies or strain.", "VASP's r²SCAN+rVV10 differs by 6% on 23 energies (of 36 meV per formula unit on average).", "In undoped crystals, on 33 energies (of 47 meV per formula unit on average), the differences from the RPA are 6% for r²SCAN+rVV10, 33% for r²SCAN, 13% for PBEsol, 35% for LDA and 50% for HSE06.", "A doped cell's stress-free phases are searched twice, the second time harder. So a lower form may remain.", "Another quasi-random arrangement of the dopants changed 84 energies between phases by 24% on average, and 28 meV per formula unit at most."], "energy_over_the_polar_phase_meV_per_formula_unit": {"monoclinic (P2₁/c)": {"r²SCAN+rVV10": -29.9, "r²SCAN": -43.3, "PBEsol": -47.3, "LDA": -37.7, "HSE06": -55.5, "methods_agree_on_the_sign": "yes"}, "antipolar orthorhombic (Pbca)": {"r²SCAN+rVV10": 18.8, "r²SCAN": 28.8, "PBEsol": 16.9, "LDA": 10.8, "HSE06": 34.3, "methods_agree_on_the_sign": "yes"}, "tetragonal (P4₂/nmc)": {"r²SCAN+rVV10": -1.2, "r²SCAN": 0.4, "PBEsol": 0.0, "LDA": -4.6, "HSE06": -3.7, "methods_agree_on_the_sign": "too close to tell"}}, "lowest_of_these": {"r²SCAN+rVV10": "monoclinic", "r²SCAN": "monoclinic", "PBEsol": "monoclinic", "LDA": "monoclinic", "HSE06": "monoclinic"}, "r²SCAN+rVV10_over_the_polar_phase_in_two_other_quasi_random_arrangements_searched_once_meV_per_formula_unit": [{"monoclinic": -42.8, "antipolar": 4.7, "tetragonal": -2.6, "Pbcn": 31.3}, {"monoclinic": -34.5, "antipolar": 19.3, "tetragonal": -9.6}], "changes": {"from": "Hf0.5Zr0.5O2, stress-free", "the monoclinic (P2₁/c) phase's energy over the polar phase's, in meV per formula unit": {"r²SCAN+rVV10": 9.0, "r²SCAN": 12.4, "PBEsol": 9.1, "LDA": 6.5, "HSE06": 10.1, "methods_agree_on_the_sign": "yes"}, "the antipolar orthorhombic (Pbca) phase's energy over the polar phase's, in meV per formula unit": {"r²SCAN+rVV10": 35.6, "r²SCAN": 41.8, "PBEsol": 30.9, "LDA": 26.7, "HSE06": 44.8, "methods_agree_on_the_sign": "yes"}, "the tetragonal (P4₂/nmc) phase's energy over the polar phase's, in meV per formula unit": {"r²SCAN+rVV10": -55.1, "r²SCAN": -56.0, "PBEsol": -50.5, "LDA": -43.8, "HSE06": -57.9, "methods_agree_on_the_sign": "yes"}, "the polar phase's gap, in eV": {"r²SCAN+rVV10": -1.2, "r²SCAN": -1.14, "PBEsol": -1.02, "LDA": -1.01, "HSE06": -1.05, "methods_agree_on_the_sign": "yes"}, "the polar phase's last filled and first empty levels, in eV": {"HSE06": [0.03, -1.02]}}, "phases": {"polar orthorhombic (Pca2₁)": {"search": "PET-MAD relaxed 51 starts, of which 51 kept this phase, and r²SCAN+rVV10 refined 2.", "r²SCAN+rVV10": {"a_b_c_A": [5.273, 4.993, 5.04], "volume_per_cation_site_A3": 33.17, "by_element": {"Ge": {"coordination": 5.7, "bond_A": 1.921, "bader_charge_e": 2.52}, "Hf": {"coordination": 6.5, "bond_A": 2.118, "bader_charge_e": 2.73}, "Zr": {"coordination": 6.5, "bond_A": 2.133, "bader_charge_e": 2.69}, "Ti": {"coordination": 5.7, "bond_A": 1.993, "bader_charge_e": 2.36}, "O": {"coordination": 3.2, "bond_A": 2.097, "bader_charge_e": -1.34}}, "mean_anion_shifts_from_fluorite_A": {"tetragonal_along_a": 0.389, "polar_along_c": 0.227, "antipolar_along_c": 0.267}, "rms_shift_from_the_pure_phase_A": 0.16}, "r²SCAN": {"a_b_c_A": [5.318, 5.004, 5.057]}, "PBEsol": {"a_b_c_A": [5.261, 4.99, 5.033]}, "LDA": {"a_b_c_A": [5.202, 4.952, 4.991]}, "gap_eV": {"r²SCAN+rVV10": 3.38, "r²SCAN": 3.44, "PBEsol": 3.01, "LDA": 3.04, "HSE06": 4.67}}, "monoclinic (P2₁/c)": {"search": "PET-MAD relaxed 51 starts, of which 51 kept this phase, and r²SCAN+rVV10 refined 2.", "r²SCAN+rVV10": {"a_b_c_A": [5.309, 5.081, 5.125], "angles_deg": [90.0, 90.0, 98.7], "volume_per_cation_site_A3": 34.17, "by_element": {"Ge": {"coordination": 5.4, "bond_A": 1.91, "bader_charge_e": 2.51}, "Hf": {"coordination": 6.6, "bond_A": 2.121, "bader_charge_e": 2.72}, "Zr": {"coordination": 6.5, "bond_A": 2.124, "bader_charge_e": 2.68}, "Ti": {"coordination": 5.8, "bond_A": 2.001, "bader_charge_e": 2.36}, "O": {"coordination": 3.2, "bond_A": 2.1, "bader_charge_e": -1.33}}}, "r²SCAN": {"a_b_c_A": [5.336, 5.098, 5.129], "angles_deg": [90.0, 90.0, 98.7]}, "PBEsol": {"a_b_c_A": [5.291, 5.077, 5.13], "angles_deg": [90.0, 90.0, 99.0]}, "LDA": {"a_b_c_A": [5.231, 5.032, 5.098], "angles_deg": [90.0, 90.0, 99.0]}, "gap_eV": {"r²SCAN+rVV10": 3.38, "r²SCAN": 3.37, "PBEsol": 2.98, "LDA": 2.96, "HSE06": 4.67}, "last_filled_and_first_empty_levels'_shifts_from_the_polar_phase_eV": {"HSE06": [0.07, 0.06]}}, "antipolar orthorhombic (Pbca)": {"search": "PET-MAD relaxed 51 starts, of which 51 kept this phase, and r²SCAN+rVV10 refined 6.", "r²SCAN+rVV10": {"a_b_c_A": [5.2, 4.973, 5.04], "volume_per_cation_site_A3": 32.58, "by_element": {"Ge": {"coordination": 5.7, "bond_A": 1.947, "bader_charge_e": 2.49}, "Hf": {"coordination": 6.8, "bond_A": 2.13, "bader_charge_e": 2.73}, "Zr": {"coordination": 6.8, "bond_A": 2.143, "bader_charge_e": 2.69}, "Ti": {"coordination": 6.0, "bond_A": 2.018, "bader_charge_e": 2.35}, "O": {"coordination": 3.3, "bond_A": 2.11, "bader_charge_e": -1.34}}}, "r²SCAN": {"a_b_c_A": [5.209, 4.988, 5.055]}, "PBEsol": {"a_b_c_A": [5.195, 4.97, 5.034]}, "LDA": {"a_b_c_A": [5.155, 4.93, 4.99]}, "gap_eV": {"r²SCAN+rVV10": 3.21, "r²SCAN": 3.2, "PBEsol": 2.84, "LDA": 2.85, "HSE06": 4.45}, "last_filled_and_first_empty_levels'_shifts_from_the_polar_phase_eV": {"HSE06": [0.12, -0.1]}}, "tetragonal (P4₂/nmc)": {"search": "PET-MAD relaxed 67 starts, of which 67 kept this phase, and r²SCAN+rVV10 refined 6.", "r²SCAN+rVV10": {"a_b_c_A": [5.217, 5.033, 5.041], "volume_per_cation_site_A3": 33.09, "by_element": {"Ge": {"coordination": 4.0, "bond_A": 1.788, "bader_charge_e": 2.5}, "Hf": {"coordination": 6.4, "bond_A": 2.126, "bader_charge_e": 2.74}, "Zr": {"coordination": 6.4, "bond_A": 2.133, "bader_charge_e": 2.7}, "Ti": {"coordination": 5.3, "bond_A": 1.964, "bader_charge_e": 2.36}, "O": {"coordination": 3.0, "bond_A": 2.082, "bader_charge_e": -1.34}}, "rms_shift_from_the_pure_phase_A": 0.24, "share_of_Hf_and_Zr_with_eight_bonds_of_those_that_vacancies_allow": 0.71}, "r²SCAN": {"a_b_c_A": [5.245, 5.044, 5.053]}, "PBEsol": {"a_b_c_A": [5.205, 5.031, 5.037]}, "LDA": {"a_b_c_A": [5.137, 4.988, 5.001]}, "gap_eV": {"r²SCAN+rVV10": 3.34, "r²SCAN": 3.38, "PBEsol": 3.08, "LDA": 3.01, "HSE06": 4.63}, "last_filled_and_first_empty_levels'_shifts_from_the_polar_phase_eV": {"HSE06": [-0.05, -0.09]}}, "non-polar orthorhombic (Pbcn)": {"search": "PET-MAD relaxed 51 starts, of which 51 kept this phase, and r²SCAN+rVV10 refined 2.", "not_found": "In r²SCAN+rVV10 it relaxed to a structure nearer to the tetragonal phase. It ended 0.26 Å rms from the pure tetragonal phase, with 0 atoms over 0.7 Å from its sites, and 10% of the way to the monoclinic phase. That end lies at -2.9 meV per formula unit from the polar phase."}}, "r²SCAN+rVV10_structure_of_the_polar_phase": {"cell_A": [[10.547, 0.0, 0.0], [0.0, 9.986, 0.0], [0.0, 0.0, 10.079]], "fractional_positions": {"Ge": "0.0309 0.9957 0.0109; 0.5337 0.4987 0.5149", "Hf": "0.0181 0.0107 0.4958; 0.9800 0.2366 0.7515; 0.0082 0.5047 0.5017; 0.9843 0.7427 0.2513; 0.2645 0.2488 0.5033; 0.2636 0.7365 0.4916; 0.4884 0.2580 0.2585; 0.4804 0.2420 0.7519; 0.5197 0.5166 0.9873; 0.4814 0.7359 0.2464; 0.7268 0.0073 0.7529; 0.7614 0.2429 0.9965; 0.7674 0.2374 0.4971; 0.7668 0.7502 0.0008", "Zr": "0.9866 0.2363 0.2409; 0.0157 0.5103 0.0004; 0.9878 0.7486 0.7516; 0.2431 0.0099 0.2511; 0.2339 0.0027 0.7539; 0.2659 0.2531 0.0092; 0.2337 0.5074 0.7434; 0.2705 0.7364 0.9930; 0.5057 0.0046 0.0050; 0.5118 0.0081 0.4966; 0.7338 0.0074 0.2434; 0.7321 0.5059 0.2503; 0.7403 0.5109 0.7484; 0.7631 0.7465 0.5036", "Ti": "0.2204 0.5053 0.2581; 0.4800 0.7419 0.7385", "O": "0.1428 0.1393 0.1258; 0.1166 0.1478 0.3768; 0.1379 0.1454 0.6299; 0.0874 0.1215 0.8826; 0.0707 0.4056 0.1744; 0.1802 0.4125 0.4243; 0.0665 0.4046 0.6732; 0.1793 0.4064 0.9196; 0.1437 0.6397 0.1306; 0.1002 0.6383 0.3772; 0.1377 0.6424 0.6224; 0.1160 0.6448 0.8752; 0.0691 0.9093 0.1712; 0.1801 0.9050 0.4192; 0.0710 0.9078 0.6694; 0.1778 0.9064 0.9318; 0.3928 0.1245 0.1330; 0.3656 0.1206 0.3803; 0.3854 0.1019 0.6302; 0.3497 0.1153 0.8812; 0.3156 0.3617 0.1885; 0.4366 0.3631 0.4373; 0.3170 0.3402 0.6781; 0.4309 0.3484 0.9268; 0.3977 0.6186 0.1043; 0.3340 0.6222 0.3408; 0.4017 0.6048 0.5970; 0.3694 0.6076 0.8558; 0.3279 0.8567 0.1563; 0.4239 0.8478 0.4155; 0.3190 0.8305 0.6742; 0.4297 0.8464 0.9023; 0.6393 0.1444 0.1245; 0.6146 0.1461 0.3747; 0.6335 0.1395 0.6255; 0.5981 0.1398 0.8771; 0.5699 0.4103 0.1664; 0.6774 0.4063 0.4320; 0.5665 0.4072 0.6749; 0.6828 0.4114 0.9211; 0.6414 0.6467 0.1236; 0.5889 0.6231 0.3769; 0.6382 0.6315 0.6171; 0.6121 0.6557 0.8642; 0.5683 0.9059 0.1767; 0.6777 0.9068 0.4232; 0.5646 0.8895 0.6714; 0.6802 0.9143 0.9323; 0.9002 0.0996 0.1000; 0.8665 0.1048 0.3648; 0.8863 0.1049 0.6163; 0.8386 0.1295 0.8543; 0.8180 0.3365 0.1758; 0.9279 0.3421 0.4194; 0.8194 0.3452 0.6674; 0.9296 0.3488 0.9232; 0.8890 0.6070 0.1280; 0.8537 0.6109 0.3776; 0.8898 0.6114 0.6278; 0.8652 0.6190 0.8779; 0.8190 0.8403 0.1792; 0.9314 0.8449 0.4272; 0.8164 0.8429 0.6816; 0.9351 0.8637 0.9321"}}, "run_times": ["one phase's search with PET-MAD, and its r²SCAN+rVV10 relaxations in our DFT code, 20 runs (96 atoms): 128 to 759 s each on 8 vCPUs (AMD EPYC, AMD EPYC 9755, Intel Xeon).", "tighter r²SCAN+rVV10 relaxations of the phases in our DFT code, 13 runs (96 atoms): 62 to 236 s each on 8 vCPUs (AMD EPYC 9755).", "r²SCAN+rVV10 single points in our DFT code, with a search for lower electronic states and Bader charges (96 atoms): 1,891 s on 8 vCPUs (AMD EPYC 9755).", "the phases, bands and saddle relaxed again in r²SCAN, in our DFT code, with steps from PET-MAD (96 atoms): 2,474 s on 8 vCPUs (AMD EPYC 9755).", "tighter r²SCAN relaxations of the phases in our DFT code (96 atoms): 270 s on 8 vCPUs (AMD EPYC 9755).", "r²SCAN single points in our DFT code, with a search for lower electronic states (96 atoms): 887 s on 8 vCPUs (AMD EPYC 9755).", "the phases, bands and saddle relaxed again in PBEsol, in our DFT code, with steps from PET-MAD (96 atoms): 2,081 s on 8 vCPUs (AMD EPYC 9755).", "tighter PBEsol relaxations of the phases in our DFT code (96 atoms): 249 s on 8 vCPUs (AMD EPYC 9755).", "PBEsol single points in our DFT code, with a search for lower electronic states (96 atoms): 241 s on 8 vCPUs (AMD EPYC 9755).", "the phases, bands and saddle relaxed again in LDA, in our DFT code, with steps from PET-MAD (96 atoms): 2,252 s on 8 vCPUs (AMD EPYC 9755).", "tighter LDA relaxations of the phases in our DFT code (96 atoms): 346 s on 8 vCPUs (AMD EPYC 9755).", "LDA single points in our DFT code, with a search for lower electronic states (96 atoms): 216 s on 8 vCPUs (AMD EPYC 9755).", "HSE06 single points in our DFT code, with a search for lower electronic states, 2 runs (96 atoms): 66 to 97 s each on one H100.", "r²SCAN+rVV10 single points in our DFT code, with a search for lower electronic states, 3 runs (96 atoms): 268 to 385 s each on 8 vCPUs (AMD EPYC 9755)."]}